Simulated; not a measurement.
{"formula": "Y3MgCo2", "space_group": "P4/mmm", "property": "Bader charges", "method": {"name": "r²SCAN, with Bader's analysis of the density", "program": "our DFT code", "known_error": "In our tests on over 100 crystals, our DFT code's and VASP's mean charges of an element differed by 0.01 e in the median, and by about 0.3 e at most, in perchlorates, where our DFT code's match a calculation with all the electrons."}, "notes": ["Sites are numbered by element in the order of the structure's list, and are given only where an element's atoms differ by 0.05 e or more.", "A Bader charge is not an oxidation state: in a salt it's usually smaller, and in an alloy it also counts how the atoms share the space.", "Our own script averages the atoms' charges, and gives any maximum of the density on a bond between two like atoms of a non-metal or metalloid to those atoms.", "Electrons between the atoms, as in an electride, count as an atom's unless the density has a maximum there.", "The remaining notes are on the crystal's structure and ground state.", "r²SCAN can give a metal moments that are too large, or that the real one lacks, and can choose the wrong order."], "structure": {"cell": {"a": 3.426, "c": 11.499}, "sites": [["Y", "1a", 0, 0, 0], ["Y", "2g", 0, 0, 0.2895], ["Mg", "1d", 0.5, 0.5, 0.5], ["Co", "2h", 0.5, 0.5, 0.1524]], "relaxed_in": "r²SCAN", "starting_structure": "a calculated one from the Alexandria database"}, "values": {"mean_charges_e": {"Y": 1.31, "Mg": -0.47, "Co": -1.73}, "charges_of_unlike_sites_e": {"Y1": 1.46, "Y2": 1.24}, "mean_basin_volumes_Å3": {"Y": 18.2, "Mg": 28.8, "Co": 25.8}}, "ground_state": {"method": "r²SCAN", "program": "our DFT code", "energy_above_hull_meV_per_atom": 0, "magnetic_order": "ferromagnetic"}, "run_times": {"this_property": ["Our DFT code, r²SCAN single point with Bader charges (6 atoms, 800 k-points, spin-polarised): 60 s on 4 vCPUs (AMD EPYC)."]}}